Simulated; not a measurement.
{"material": "amorphous HfO₂ on Si", "family": "amorphous oxides melted in DFT on cubic channels", "design": {"channel": "Si", "host": "Hf", "guest": null, "share": 0.5, "nitrogen": 0}, "what": "one periodic stack of amorphous HfO₂ and Si(001), with two interfaces", "formula": "Hf37O90Si88", "method": "A stack is periodic, with two abrupt interfaces on Si(001), and has no native oxide, interlayer, hydrogen or fixed charge. The insulator has just enough extra anions to take the electrons of the faces' cut bonds. The insulator was first melted and quenched between the faces by the learned potential PET-MAD. It was melted again by Langevin dynamics in r²SCAN (420 eV, Γ point, steps of 3 fs, every mass set to 25 u), for 3.6 ps at 4500 K, and cooled over 8.1 ps. The channel was held as the potential had left it, and its outer three planes were freed below 1100 K. Then r²SCAN relaxed it for up to about eight steps at one k-point, with the channel's inner planes held, and lined up the two sides by the potentials at their atoms. The insulator's edges are medians over 6 cells of the glass alone, which PET-MAD quenched and r²SCAN relaxed. They are from PBE0 with 1/ε∞ of exact exchange, in one snapshot of PET-MAD's zero-point and 300 K vibrations. The channel's edges are HSE06's at r²SCAN's lattice, with the valence edge raised as spin–orbit coupling raises r²SCAN's. The code is our DFT code, but for the channel's lattice and spin–orbit shift and the glass's ε∞, which are VASP's.", "check_against_measurements": {"summary": "This method failed its check, on eight pairs whose measured values were already known, all by internal photoemission in one group. The insulator's conduction edge over the channel's valence edge was 0.46 eV off about its mean miss (root mean square), where 0.35 was asked. The same stacks gave about 0.6 without the DFT melt, and one value for every pair would give 0.22. The edge lay 0.4 eV too low on silicon, on average, with ZrO₂'s 0.9 eV too low, and 0.4 eV too high on Ge and GaAs. Barriers for holes weren't scored. The channel's gap, which the barrier for electrons subtracts, is unchecked, as are the density, the permittivity and the bonds.", "properties": {}}, "caveats": ["The channel's faces keep much of the shape that the potential gave them. In trials, about three quarters of silicon's bonds to the insulator outlasted the DFT melt, and a third of Ge's and GaAs's. A silica-rich glass may melt only in part, as half or more of a silica layer's bonds outlasted it too.", "A stack has a gap if r²SCAN gives it over 0.3 eV at its one k-point. The others are averaged in, and the mean is unsound if they are the majority.", "By our own rule, a cell is partly crystallised if its cations' strongest Bragg peak is over half a perfect crystal's. Glassy ones have 0.15 to 0.4 of it, and some lie between.", "The hybrid's gaps of these glasses can miss those of real films by about 2 eV either way. Silica's is 9.9 eV against a measured 8.9 (Afanas'ev and Stesmans, 2000)."], "against_photoemission": "In this design's mean, the insulator's conduction edge over the channel's valence edge is 0.22 eV below the median of 3 series of measurements (whose values span 0.1 eV), and the barrier for holes is 0.84 eV above the median of 6 series of measurements (whose values span 0.6 eV). Without the DFT melt, the insulator's conduction edge over the channel's valence edge is 0.30 eV below the median of 3 series of measurements (whose values span 0.1 eV), and the barrier for holes is 0.92 eV above the median of 6 series of measurements (whose values span 0.6 eV).", "this_stack": {"electron_barrier_ev": 1.362, "hole_barrier_ev": 3.754, "r2scan_gap_at_one_k_point_ev": 1.175}, "mean_of_all_stacks": {"electron_barrier_ev": 1.695, "hole_barrier_ev": 3.421, "percent_with_a_gap": 100.0}, "partly_crystallised": false, "strongest_bragg_peak_of_the_cations": 0.306, "mean_atom_of_the_channel_faces": {"bonds_to_insulator_anions": 2.0, "bonds_to_insulator_cations": 0.0, "bonds_along_the_face": 0.0, "share_with_under_four_bonds": 0.0}, "largest_force_left_ev_angstrom": 0.042, "without_the_dft_melt": {"electron_barrier_ev": 1.326, "hole_barrier_ev": 3.79}, "share_of_face_bonds_that_outlasted_the_dft_melt": 0.59, "share_of_insulator_bonds_that_outlasted_it": 0.18, "oxygen_oxygen_bonds": 0, "structure_from_learned_potential": {"lattice_angstrom": [[10.88, 0.0, 0.0], [0.0, 10.88, 0.0], [0.0, 0.0, 30.179]], "sites_fractional": [["Si", 0.0142, 0.996, 0.4509], ["Si", 0.2198, 0.2067, 0.4619], ["Si", 0.0312, 0.5131, 0.4523], ["Si", 0.2261, 0.7293, 0.447], ["Si", 0.5379, 0.0201, 0.456], ["Si", 0.7311, 0.2431, 0.4552], ["Si", 0.5191, 0.5189, 0.446], ["Si", 0.7269, 0.7276, 0.4485], ["Si", 0.1339, 0.3646, 0.4104], ["Si", 0.3759, 0.1183, 0.4142], ["Si", 0.1231, 0.8704, 0.4021], ["Si", 0.3736, 0.6251, 0.4039], ["Si", 0.6257, 0.3716, 0.4047], ["Si", 0.8735, 0.124, 0.4107], ["Si", 0.6268, 0.8766, 0.4052], ["Si", 0.8806, 0.6195, 0.4082], ["Si", 0.9998, 0.2486, 0.3636], ["Si", 0.2545, 0.0005, 0.3623], ["Si", 0.9951, 0.7467, 0.3599], ["Si", 0.2498, 0.4936, 0.3615], ["Si", 0.4939, 0.2459, 0.363], ["Si", 0.7534, 0.0025, 0.3615], ["Si", 0.4985, 0.7529, 0.3603], ["Si", 0.7522, 0.499, 0.3612], ["Si", 0.125, 0.125, 0.3154], ["Si", 0.375, 0.375, 0.3154], ["Si", 0.125, 0.625, 0.3154], ["Si", 0.375, 0.875, 0.3154], ["Si", 0.625, 0.125, 0.3154], ["Si", 0.875, 0.375, 0.3154], ["Si", 0.625, 0.625, 0.3154], ["Si", 0.875, 0.875, 0.3154], ["Si", 0.0, 0.0, 0.2704], ["Si", 0.25, 0.25, 0.2704], ["Si", 0.0, 0.5, 0.2704], ["Si", 0.25, 0.75, 0.2704], ["Si", 0.5, 0.0, 0.2704], ["Si", 0.75, 0.25, 0.2704], ["Si", 0.5, 0.5, 0.2704], ["Si", 0.75, 0.75, 0.2704], ["Si", 0.125, 0.375, 0.2253], ["Si", 0.375, 0.125, 0.2253], ["Si", 0.125, 0.875, 0.2253], ["Si", 0.375, 0.625, 0.2253], ["Si", 0.625, 0.375, 0.2253], ["Si", 0.875, 0.125, 0.2253], ["Si", 0.625, 0.875, 0.2253], ["Si", 0.875, 0.625, 0.2253], ["Si", 0.0, 0.25, 0.1803], ["Si", 0.25, 0.0, 0.1803], ["Si", 0.0, 0.75, 0.1803], ["Si", 0.25, 0.5, 0.1803], ["Si", 0.5, 0.25, 0.1803], ["Si", 0.75, 0.0, 0.1803], ["Si", 0.5, 0.75, 0.1803], ["Si", 0.75, 0.5, 0.1803], ["Si", 0.125, 0.125, 0.1352], ["Si", 0.375, 0.375, 0.1352], ["Si", 0.125, 0.625, 0.1352], ["Si", 0.375, 0.875, 0.1352], ["Si", 0.625, 0.125, 0.1352], ["Si", 0.875, 0.375, 0.1352], ["Si", 0.625, 0.625, 0.1352], ["Si", 0.875, 0.875, 0.1352], ["Si", 0.0031, 0.9975, 0.0875], ["Si", 0.2611, 0.2425, 0.09], ["Si", 0.9996, 0.4995, 0.09], ["Si", 0.2488, 0.7553, 0.0882], ["Si", 0.4941, 0.0013, 0.0888], ["Si", 0.7529, 0.2545, 0.0888], ["Si", 0.503, 0.4942, 0.0884], ["Si", 0.7557, 0.748, 0.0915], ["Si", 0.1381, 0.375, 0.0504], ["Si", 0.3778, 0.1248, 0.037], ["Si", 0.1268, 0.8765, 0.0369], ["Si", 0.3781, 0.6269, 0.0465], ["Si", 0.6335, 0.3763, 0.0392], ["Si", 0.8881, 0.1375, 0.0444], ["Si", 0.6262, 0.8712, 0.0499], ["Si", 0.882, 0.6317, 0.0438], ["Si", 0.0401, 0.2497, 0.9999], ["Si", 0.2277, 0.0228, 0.989], ["Si", 0.0275, 0.7197, 0.9916], ["Si", 0.2388, 0.513, 0.0039], ["Si", 0.5398, 0.2216, 0.993], ["Si", 0.7424, 0.0121, 0.0108], ["Si", 0.5274, 0.7274, 0.0034], ["Si", 0.7424, 0.5315, 0.9971], ["O", 0.7196, 0.2849, 0.8467], ["Hf", 0.5804, 0.2243, 0.8787], ["O", 0.9884, 0.973, 0.7336], ["O", 0.6436, 0.3579, 0.6596], ["Hf", 0.1083, 0.3858, 0.8297], ["O", 0.8904, 0.6354, 0.5413], ["O", 0.4891, 0.5768, 0.6278], ["O", 0.5431, 0.9021, 0.7781], ["O", 0.434, 0.3566, 0.586], ["O", 0.9759, 0.9129, 0.4937], ["O", 0.1967, 0.4072, 0.6805], ["O", 0.9391, 0.4224, 0.7908], ["O", 0.3066, 0.8447, 0.6104], ["Hf", 0.1351, 0.8723, 0.7485], ["Hf", 0.9338, 0.6092, 0.7936], ["O", 0.5688, 0.6303, 0.7185], ["Hf", 0.8372, 0.4576, 0.5379], ["O", 0.0613, 0.7196, 0.715], ["Hf", 0.2671, 0.646, 0.8316], ["Hf", 0.0344, 0.0544, 0.6694], ["O", 0.8129, 0.3386, 0.7149], ["Hf", 0.9995, 0.7994, 0.8711], ["O", 0.4591, 0.4675, 0.4916], ["O", 0.1205, 0.5959, 0.9824], ["O", 0.8167, 0.6272, 0.7417], ["O", 0.9789, 0.8719, 0.6484], ["O", 0.4548, 0.627, 0.8059], ["Hf", 0.3597, 0.8172, 0.9092], ["O", 0.3046, 0.5731, 0.5723], ["O", 0.1283, 0.6246, 0.4654], ["Hf", 0.3322, 0.4724, 0.6341], ["Hf", 0.6378, 0.9423, 0.8416], ["Hf", 0.466, 0.7465, 0.7548], ["O", 0.1485, 0.5303, 0.8816], ["O", 0.7451, 0.6023, 0.6594], ["O", 0.7389, 0.8361, 0.6736], ["O", 0.2908, 0.4578, 0.8269], ["O", 0.8827, 0.166, 0.9266], ["O", 0.4566, 0.8228, 0.6902], ["Hf", 0.8856, 0.7152, 0.6822], ["Hf", 0.8232, 0.0026, 0.913], ["O", 0.8121, 0.9325, 0.9723], ["Hf", 0.8041, 0.272, 0.6447], ["O", 0.3537, 0.4869, 0.7392], ["O", 0.9947, 0.6365, 0.6333], ["O", 0.3626, 0.6309, 0.8907], ["Hf", 0.3261, 0.4378, 0.898], ["O", 0.1247, 0.1356, 0.9735], ["Hf", 0.0445, 0.2067, 0.9022], ["O", 0.4044, 0.2577, 0.7729], ["O", 0.1146, 0.104, 0.6101], ["O", 0.271, 0.957, 0.9436], ["O", 0.9245, 0.6221, 0.8608], ["O", 0.6408, 0.1569, 0.7443], ["O", 0.7892, 0.8564, 0.8696], ["O", 0.0543, 0.1968, 0.8344], ["O", 0.1805, 0.3793, 0.5999], ["Hf", 0.0395, 0.4527, 0.637], ["O", 0.9903, 0.7347, 0.9384], ["O", 0.5753, 0.8538, 0.6079], ["O", 0.7696, 0.3175, 0.4992], ["Hf", 0.1365, 0.7756, 0.6389], ["O", 0.9868, 0.2828, 0.6611], ["O", 0.8496, 0.0899, 0.6602], ["O", 0.2106, 0.2977, 0.8867], ["O", 0.159, 0.9872, 0.7961], ["Hf", 0.2332, 0.2109, 0.5797], ["O", 0.1073, 0.7788, 0.5704], ["Hf", 0.9818, 0.0457, 0.803], ["Hf", 0.289, 0.2697, 0.7199], ["Hf", 0.523, 0.2326, 0.628], ["Hf", 0.4574, 0.4353, 0.7931], ["O", 0.3662, 0.0849, 0.7127], ["O", 0.0046, 0.4975, 0.7039], ["O", 0.6532, 0.0513, 0.8969], ["O", 0.1173, 0.5817, 0.7923], ["O", 0.1126, 0.1021, 0.4657], ["O", 0.5262, 0.1058, 0.8296], ["Hf", 0.7156, 0.9823, 0.6319], ["Hf", 0.9824, 0.5107, 0.9187], ["O", 0.7857, 0.055, 0.8139], ["O", 0.5146, 0.2599, 0.9418], ["O", 0.9827, 0.4464, 0.4961], ["O", 0.198, 0.9217, 0.6829], ["O", 0.0306, 0.343, 0.957], ["O", 0.4827, 0.8675, 0.8678], ["Hf", 0.4943, 0.5169, 0.5529], ["O", 0.4046, 0.3195, 0.6699], ["O", 0.7505, 0.7922, 0.4978], ["O", 0.6326, 0.4117, 0.7697], ["O", 0.7858, 0.9003, 0.5744], ["O", 0.5226, 0.9554, 0.5054], ["O", 0.1894, 0.7867, 0.8681], ["O", 0.887, 0.3945, 0.5993], ["O", 0.2504, 0.226, 0.5146], ["Hf", 0.6978, 0.4864, 0.7122], ["O", 0.3101, 0.4485, 0.9633], ["O", 0.4596, 0.788, 0.9617], ["O", 0.2798, 0.7414, 0.7643], ["O", 0.5552, 0.0551, 0.6576], ["O", 0.2784, 0.7955, 0.4914], ["O", 0.97, 0.3706, 0.8782], ["O", 0.6325, 0.1328, 0.4673], ["Hf", 0.7564, 0.2435, 0.7841], ["O", 0.9923, 0.8005, 0.8032], ["Hf", 0.1824, 0.5568, 0.7254], ["Hf", 0.4913, 0.089, 0.7637], ["Hf", 0.6151, 0.8383, 0.541], ["O", 0.4775, 0.3742, 0.8612], ["O", 0.6696, 0.509, 0.556], ["Hf", 0.2947, 0.7451, 0.5534], ["O", 0.6252, 0.6206, 0.4605], ["O", 0.6413, 0.1098, 0.9906], ["O", 0.3714, 0.1192, 0.6099], ["O", 0.9936, 0.9895, 0.8777], ["O", 0.1319, 0.1717, 0.7103], ["O", 0.6295, 0.6273, 0.986], ["O", 0.4856, 0.7093, 0.5423], ["Hf", 0.9295, 0.8061, 0.544], ["Hf", 0.3822, 0.9691, 0.6567], ["O", 0.6917, 0.1727, 0.6038], ["Hf", 0.5858, 0.7123, 0.6556], ["Hf", 0.0033, 0.317, 0.7288], ["O", 0.2366, 0.6243, 0.6623], ["O", 0.9226, 0.1856, 0.7641], ["O", 0.8239, 0.5056, 0.953], ["O", 0.16, 0.3585, 0.7628]]}, "structure_after_r2scan_melt": {"lattice_angstrom": [[10.88, 0.0, 0.0], [0.0, 10.88, 0.0], [0.0, 0.0, 30.179]], "sites_fractional": [["Si", 0.0167, 0.0103, 0.4539], ["Si", 0.221, 0.221, 0.4488], ["Si", 0.0072, 0.5215, 0.4543], ["Si", 0.2321, 0.7141, 0.4534], ["Si", 0.5237, 0.0268, 0.4585], ["Si", 0.7337, 0.2311, 0.4556], ["Si", 0.524, 0.5139, 0.4514], ["Si", 0.7266, 0.7259, 0.45], ["Si", 0.1137, 0.3732, 0.4082], ["Si", 0.3771, 0.1175, 0.4089], ["Si", 0.1245, 0.8665, 0.4095], ["Si", 0.3725, 0.61, 0.4069], ["Si", 0.6264, 0.3675, 0.408], ["Si", 0.8702, 0.1155, 0.41], ["Si", 0.6193, 0.8776, 0.4105], ["Si", 0.8716, 0.6277, 0.4061], ["Si", 0.9888, 0.2466, 0.3621], ["Si", 0.2499, 0.9946, 0.3629], ["Si", 0.0003, 0.752, 0.3609], ["Si", 0.2451, 0.4924, 0.361], ["Si", 0.4967, 0.2492, 0.3618], ["Si", 0.7461, 0.9982, 0.3617], ["Si", 0.4956, 0.7483, 0.3628], ["Si", 0.7485, 0.4966, 0.3623], ["Si", 0.125, 0.125, 0.3154], ["Si", 0.375, 0.375, 0.3154], ["Si", 0.125, 0.625, 0.3154], ["Si", 0.375, 0.875, 0.3154], ["Si", 0.625, 0.125, 0.3154], ["Si", 0.875, 0.375, 0.3154], ["Si", 0.625, 0.625, 0.3154], ["Si", 0.875, 0.875, 0.3154], ["Si", 0.0, 0.0, 0.2704], ["Si", 0.25, 0.25, 0.2704], ["Si", 0.0, 0.5, 0.2704], ["Si", 0.25, 0.75, 0.2704], ["Si", 0.5, 0.0, 0.2704], ["Si", 0.75, 0.25, 0.2704], ["Si", 0.5, 0.5, 0.2704], ["Si", 0.75, 0.75, 0.2704], ["Si", 0.125, 0.375, 0.2253], ["Si", 0.375, 0.125, 0.2253], ["Si", 0.125, 0.875, 0.2253], ["Si", 0.375, 0.625, 0.2253], ["Si", 0.625, 0.375, 0.2253], ["Si", 0.875, 0.125, 0.2253], ["Si", 0.625, 0.875, 0.2253], ["Si", 0.875, 0.625, 0.2253], ["Si", 0.0, 0.25, 0.1803], ["Si", 0.25, 0.0, 0.1803], ["Si", 0.0, 0.75, 0.1803], ["Si", 0.25, 0.5, 0.1803], ["Si", 0.5, 0.25, 0.1803], ["Si", 0.75, 0.0, 0.1803], ["Si", 0.5, 0.75, 0.1803], ["Si", 0.75, 0.5, 0.1803], ["Si", 0.125, 0.125, 0.1352], ["Si", 0.375, 0.375, 0.1352], ["Si", 0.125, 0.625, 0.1352], ["Si", 0.375, 0.875, 0.1352], ["Si", 0.625, 0.125, 0.1352], ["Si", 0.875, 0.375, 0.1352], ["Si", 0.625, 0.625, 0.1352], ["Si", 0.875, 0.875, 0.1352], ["Si", 0.0087, 0.9915, 0.0874], ["Si", 0.2495, 0.2503, 0.0868], ["Si", 0.0057, 0.4973, 0.0862], ["Si", 0.2512, 0.7562, 0.0887], ["Si", 0.5011, 0.9942, 0.0914], ["Si", 0.7553, 0.2478, 0.0891], ["Si", 0.5007, 0.4982, 0.091], ["Si", 0.7597, 0.742, 0.0894], ["Si", 0.136, 0.3793, 0.0358], ["Si", 0.3794, 0.1174, 0.0448], ["Si", 0.1343, 0.8769, 0.034], ["Si", 0.3818, 0.627, 0.048], ["Si", 0.624, 0.372, 0.0439], ["Si", 0.8872, 0.1243, 0.0449], ["Si", 0.6324, 0.8752, 0.0486], ["Si", 0.8831, 0.6208, 0.0372], ["Si", 0.0245, 0.2218, 0.9958], ["Si", 0.2498, 0.0284, 0.9888], ["Si", 0.0318, 0.7283, 0.99], ["Si", 0.2551, 0.5401, 0.9931], ["Si", 0.5239, 0.218, 0.0023], ["Si", 0.7401, 0.0173, 0.005], ["Si", 0.5291, 0.7291, 0.005], ["Si", 0.7247, 0.5107, 0.999], ["O", 0.8435, 0.2956, 0.8667], ["Hf", 0.46, 0.1507, 0.8966], ["O", 0.6118, 0.0873, 0.6328], ["O", 0.5513, 0.4049, 0.773], ["Hf", 0.7015, 0.6906, 0.8358], ["O", 0.6535, 0.2781, 0.5805], ["O", 0.3045, 0.3776, 0.7021], ["O", 0.7715, 0.7763, 0.8917], ["O", 0.1287, 0.0167, 0.6836], ["O", 0.7818, 0.7764, 0.4959], ["O", 0.3235, 0.8603, 0.6679], ["O", 0.0785, 0.8077, 0.7393], ["O", 0.2648, 0.2735, 0.4959], ["Hf", 0.4641, 0.9772, 0.6615], ["Hf", 0.9299, 0.6998, 0.749], ["O", 0.4978, 0.7274, 0.578], ["Hf", 0.8146, 0.4011, 0.5538], ["O", 0.9419, 0.5808, 0.6986], ["Hf", 0.4925, 0.989, 0.7888], ["Hf", 0.1333, 0.9845, 0.7527], ["O", 0.5325, 0.9436, 0.7243], ["Hf", 0.1752, 0.6378, 0.8408], ["O", 0.1294, 0.6086, 0.4735], ["O", 0.1437, 0.6309, 0.9795], ["O", 0.8655, 0.3234, 0.6117], ["O", 0.0954, 0.8084, 0.8478], ["O", 0.1708, 0.0399, 0.8185], ["Hf", 0.2321, 0.9372, 0.8755], ["O", 0.8079, 0.8478, 0.7323], ["O", 0.9116, 0.535, 0.5882], ["Hf", 0.9627, 0.4614, 0.6473], ["Hf", 0.6342, 0.8711, 0.9224], ["Hf", 0.9398, 0.2569, 0.7343], ["O", 0.3018, 0.9097, 0.7621], ["O", 0.265, 0.3126, 0.6272], ["O", 0.3863, 0.1396, 0.6836], ["O", 0.8644, 0.7876, 0.8154], ["O", 0.5519, 0.7558, 0.8726], ["O", 0.5983, 0.3131, 0.6952], ["Hf", 0.7654, 0.9509, 0.629], ["Hf", 0.9441, 0.8528, 0.8834], ["O", 0.7743, 0.9421, 0.9591], ["Hf", 0.1884, 0.4844, 0.7466], ["O", 0.8057, 0.5275, 0.8501], ["O", 0.6703, 0.5133, 0.5713], ["O", 0.2904, 0.7573, 0.8839], ["Hf", 0.4248, 0.643, 0.9018], ["O", 0.1413, 0.129, 0.9835], ["Hf", 0.9588, 0.1551, 0.8877], ["O", 0.0738, 0.5111, 0.8676], ["O", 0.7713, 0.7704, 0.5973], ["O", 0.8675, 0.0104, 0.8536], ["O", 0.4659, 0.6949, 0.7319], ["O", 0.6557, 0.0689, 0.7943], ["O", 0.595, 0.0311, 0.901], ["O", 0.3961, 0.0012, 0.8505], ["O", 0.2351, 0.594, 0.6942], ["Hf", 0.1267, 0.95, 0.6199], ["O", 0.0628, 0.9978, 0.9013], ["O", 0.9493, 0.9278, 0.6078], ["O", 0.0711, 0.3633, 0.5562], ["Hf", 0.073, 0.5586, 0.5538], ["O", 0.069, 0.3486, 0.7751], ["O", 0.732, 0.001, 0.5672], ["O", 0.5711, 0.5275, 0.8661], ["O", 0.8273, 0.3587, 0.6912], ["Hf", 0.4954, 0.4188, 0.5631], ["O", 0.1721, 0.1192, 0.6042], ["Hf", 0.4435, 0.2832, 0.7301], ["Hf", 0.2981, 0.4846, 0.6396], ["Hf", 0.2049, 0.1923, 0.6723], ["Hf", 0.4502, 0.401, 0.8327], ["O", 0.7334, 0.6218, 0.7669], ["O", 0.3047, 0.4629, 0.5671], ["O", 0.3051, 0.0158, 0.9358], ["O", 0.3094, 0.3808, 0.7847], ["O", 0.1225, 0.1135, 0.4627], ["O", 0.3382, 0.5387, 0.8554], ["Hf", 0.5646, 0.1059, 0.563], ["Hf", 0.7102, 0.4068, 0.8886], ["O", 0.6282, 0.8286, 0.7932], ["O", 0.4632, 0.2427, 0.9528], ["O", 0.6169, 0.8433, 0.6563], ["O", 0.0572, 0.3181, 0.6836], ["O", 0.9568, 0.2307, 0.9476], ["O", 0.6259, 0.6223, 0.9858], ["Hf", 0.6314, 0.6597, 0.614], ["O", 0.825, 0.1065, 0.6663], ["O", 0.4755, 0.9853, 0.5098], ["O", 0.6677, 0.6002, 0.6826], ["O", 0.018, 0.7286, 0.549], ["O", 0.4317, 0.2414, 0.5611], ["O", 0.2556, 0.6292, 0.7798], ["O", 0.0254, 0.5778, 0.788], ["O", 0.9405, 0.499, 0.5032], ["Hf", 0.3031, 0.7541, 0.7233], ["O", 0.3494, 0.5435, 0.9501], ["O", 0.4898, 0.7852, 0.9553], ["O", 0.8342, 0.3656, 0.7721], ["O", 0.4415, 0.988, 0.5926], ["O", 0.3116, 0.77, 0.4944], ["O", 0.0689, 0.2536, 0.8502], ["O", 0.623, 0.1351, 0.4774], ["Hf", 0.8009, 0.9653, 0.7896], ["O", 0.9381, 0.0778, 0.7618], ["Hf", 0.2116, 0.2238, 0.8083], ["Hf", 0.7014, 0.4579, 0.732], ["Hf", 0.6313, 0.7686, 0.7239], ["O", 0.4178, 0.1591, 0.7775], ["O", 0.7861, 0.3, 0.4991], ["Hf", 0.2287, 0.2806, 0.5603], ["O", 0.6176, 0.6276, 0.461], ["O", 0.6379, 0.1216, 0.993], ["O", 0.9677, 0.9648, 0.5015], ["O", 0.5701, 0.2894, 0.8703], ["O", 0.1233, 0.5352, 0.6218], ["O", 0.9852, 0.772, 0.9413], ["O", 0.49, 0.4595, 0.4997], ["Hf", 0.8843, 0.8471, 0.5433], ["Hf", 0.7226, 0.244, 0.6464], ["O", 0.2306, 0.852, 0.5811], ["Hf", 0.3859, 0.8468, 0.5492], ["Hf", 0.9565, 0.4201, 0.8289], ["O", 0.4764, 0.5086, 0.6251], ["O", 0.18, 0.1686, 0.7422], ["O", 0.7464, 0.4465, 0.9502], ["O", 0.3396, 0.256, 0.8577]]}, "structure_after_r2scan": {"lattice_angstrom": [[10.88, 0.0, 0.0], [0.0, 10.88, 0.0], [0.0, 0.0, 30.179]], "sites_fractional": [["Si", 0.0131, 0.012, 0.4543], ["Si", 0.217, 0.2248, 0.4506], ["Si", 0.0112, 0.5262, 0.4542], ["Si", 0.233, 0.7185, 0.4537], ["Si", 0.5213, 0.033, 0.4577], ["Si", 0.7286, 0.2382, 0.4553], ["Si", 0.525, 0.5182, 0.4511], ["Si", 0.729, 0.7309, 0.4518], ["Si", 0.1138, 0.3749, 0.4087], ["Si", 0.3733, 0.1261, 0.4093], ["Si", 0.1226, 0.8672, 0.4101], ["Si", 0.3731, 0.6177, 0.4074], ["Si", 0.6258, 0.373, 0.4065], ["Si", 0.8692, 0.1223, 0.4104], ["Si", 0.6211, 0.8812, 0.411], ["Si", 0.8745, 0.6302, 0.4064], ["Si", 0.993, 0.2481, 0.3623], ["Si", 0.2503, 0.995, 0.3632], ["Si", 0.0003, 0.7516, 0.3608], ["Si", 0.2465, 0.495, 0.3618], ["Si", 0.4978, 0.2493, 0.3615], ["Si", 0.7481, 0.9991, 0.3625], ["Si", 0.4971, 0.752, 0.363], ["Si", 0.7523, 0.4984, 0.3612], ["Si", 0.125, 0.125, 0.3154], ["Si", 0.375, 0.375, 0.3154], ["Si", 0.125, 0.625, 0.3154], ["Si", 0.375, 0.875, 0.3154], ["Si", 0.625, 0.125, 0.3154], ["Si", 0.875, 0.375, 0.3154], ["Si", 0.625, 0.625, 0.3154], ["Si", 0.875, 0.875, 0.3154], ["Si", 0.0, 0.0, 0.2704], ["Si", 0.25, 0.25, 0.2704], ["Si", 0.0, 0.5, 0.2704], ["Si", 0.25, 0.75, 0.2704], ["Si", 0.5, 0.0, 0.2704], ["Si", 0.75, 0.25, 0.2704], ["Si", 0.5, 0.5, 0.2704], ["Si", 0.75, 0.75, 0.2704], ["Si", 0.125, 0.375, 0.2253], ["Si", 0.375, 0.125, 0.2253], ["Si", 0.125, 0.875, 0.2253], ["Si", 0.375, 0.625, 0.2253], ["Si", 0.625, 0.375, 0.2253], ["Si", 0.875, 0.125, 0.2253], ["Si", 0.625, 0.875, 0.2253], ["Si", 0.875, 0.625, 0.2253], ["Si", 0.0, 0.25, 0.1803], ["Si", 0.25, 0.0, 0.1803], ["Si", 0.0, 0.75, 0.1803], ["Si", 0.25, 0.5, 0.1803], ["Si", 0.5, 0.25, 0.1803], ["Si", 0.75, 0.0, 0.1803], ["Si", 0.5, 0.75, 0.1803], ["Si", 0.75, 0.5, 0.1803], ["Si", 0.125, 0.125, 0.1352], ["Si", 0.375, 0.375, 0.1352], ["Si", 0.125, 0.625, 0.1352], ["Si", 0.375, 0.875, 0.1352], ["Si", 0.625, 0.125, 0.1352], ["Si", 0.875, 0.375, 0.1352], ["Si", 0.625, 0.625, 0.1352], ["Si", 0.875, 0.875, 0.1352], ["Si", 0.0045, 0.9964, 0.0881], ["Si", 0.249, 0.2532, 0.0864], ["Si", 0.0041, 0.4992, 0.0851], ["Si", 0.2463, 0.7577, 0.089], ["Si", 0.4982, 0.9983, 0.0908], ["Si", 0.7511, 0.2516, 0.0891], ["Si", 0.499, 0.4987, 0.0901], ["Si", 0.758, 0.7452, 0.0888], ["Si", 0.1354, 0.3835, 0.0346], ["Si", 0.3751, 0.1189, 0.0436], ["Si", 0.129, 0.8783, 0.0369], ["Si", 0.3766, 0.6331, 0.0475], ["Si", 0.6215, 0.3742, 0.0432], ["Si", 0.8836, 0.1288, 0.0449], ["Si", 0.6319, 0.8783, 0.048], ["Si", 0.8813, 0.6265, 0.0373], ["Si", 0.022, 0.2268, 0.9956], ["Si", 0.2396, 0.0267, 0.9907], ["Si", 0.0264, 0.7356, 0.9892], ["Si", 0.2528, 0.5465, 0.9928], ["Si", 0.5208, 0.2199, 0.001], ["Si", 0.7382, 0.0205, 0.0038], ["Si", 0.5258, 0.7344, 0.0053], ["Si", 0.7231, 0.5186, 0.9985], ["O", 0.8399, 0.3191, 0.8658], ["Hf", 0.4635, 0.1721, 0.8925], ["O", 0.5998, 0.1085, 0.6337], ["O", 0.5451, 0.4285, 0.7712], ["Hf", 0.6937, 0.7127, 0.8336], ["O", 0.6446, 0.2952, 0.5793], ["O", 0.2999, 0.3995, 0.7014], ["O", 0.7652, 0.7957, 0.8892], ["O", 0.1157, 0.0403, 0.6853], ["O", 0.7846, 0.7738, 0.4988], ["O", 0.3037, 0.8881, 0.6672], ["O", 0.0735, 0.8293, 0.7393], ["O", 0.2599, 0.2756, 0.498], ["Hf", 0.4595, 0.9972, 0.6612], ["Hf", 0.9243, 0.7223, 0.7484], ["O", 0.4918, 0.7435, 0.5776], ["Hf", 0.8136, 0.4153, 0.5524], ["O", 0.933, 0.5996, 0.6983], ["Hf", 0.4819, 0.0077, 0.7878], ["Hf", 0.1239, 0.0072, 0.754], ["O", 0.523, 0.9618, 0.7236], ["Hf", 0.1731, 0.6599, 0.8399], ["O", 0.134, 0.6091, 0.4738], ["O", 0.1353, 0.6337, 0.9797], ["O", 0.8568, 0.3388, 0.6114], ["O", 0.0897, 0.827, 0.8482], ["O", 0.1589, 0.0648, 0.8191], ["Hf", 0.2257, 0.9541, 0.8766], ["O", 0.8043, 0.8676, 0.73], ["O", 0.9098, 0.5495, 0.587], ["Hf", 0.9542, 0.4785, 0.6467], ["Hf", 0.6273, 0.8861, 0.9208], ["Hf", 0.9363, 0.2778, 0.7343], ["O", 0.2959, 0.9306, 0.7631], ["O", 0.2614, 0.3293, 0.6273], ["O", 0.3801, 0.1597, 0.6847], ["O", 0.8603, 0.8084, 0.8133], ["O", 0.5453, 0.7796, 0.8716], ["O", 0.5931, 0.3336, 0.694], ["Hf", 0.7628, 0.9669, 0.6275], ["Hf", 0.9385, 0.8716, 0.8832], ["O", 0.7728, 0.9503, 0.9574], ["Hf", 0.1842, 0.5066, 0.7458], ["O", 0.8025, 0.5521, 0.8486], ["O", 0.6667, 0.5288, 0.5696], ["O", 0.2866, 0.7735, 0.8827], ["Hf", 0.4222, 0.6603, 0.9017], ["O", 0.1352, 0.1326, 0.9851], ["Hf", 0.9533, 0.1744, 0.8862], ["O", 0.0703, 0.5355, 0.8666], ["O", 0.7678, 0.7847, 0.5969], ["O", 0.8587, 0.0311, 0.853], ["O", 0.4581, 0.7186, 0.7283], ["O", 0.6484, 0.0869, 0.7919], ["O", 0.5905, 0.0456, 0.898], ["O", 0.3855, 0.0251, 0.851], ["O", 0.2275, 0.6173, 0.6931], ["Hf", 0.1295, 0.9598, 0.623], ["O", 0.0558, 0.0186, 0.9002], ["O", 0.9509, 0.9381, 0.6077], ["O", 0.0608, 0.3648, 0.5586], ["Hf", 0.0813, 0.5556, 0.5529], ["O", 0.0649, 0.3678, 0.7747], ["O", 0.7225, 0.021, 0.5679], ["O", 0.566, 0.5494, 0.8654], ["O", 0.8185, 0.3759, 0.6908], ["Hf", 0.4931, 0.4274, 0.5627], ["O", 0.173, 0.1298, 0.6067], ["Hf", 0.4386, 0.3038, 0.7297], ["Hf", 0.2911, 0.5042, 0.6389], ["Hf", 0.1994, 0.2107, 0.6732], ["Hf", 0.4449, 0.4228, 0.8311], ["O", 0.7254, 0.6432, 0.7646], ["O", 0.2852, 0.4773, 0.565], ["O", 0.2887, 0.0037, 0.9387], ["O", 0.3046, 0.401, 0.7833], ["O", 0.12, 0.115, 0.4636], ["O", 0.3339, 0.557, 0.8543], ["Hf", 0.5578, 0.1176, 0.5625], ["Hf", 0.7075, 0.4305, 0.8868], ["O", 0.6214, 0.8505, 0.7918], ["O", 0.4601, 0.2455, 0.952], ["O", 0.6125, 0.86, 0.6559], ["O", 0.0533, 0.3389, 0.6843], ["O", 0.9543, 0.2401, 0.947], ["O", 0.6227, 0.6286, 0.9873], ["Hf", 0.6271, 0.673, 0.6127], ["O", 0.8178, 0.1204, 0.6646], ["O", 0.4757, 0.9943, 0.5088], ["O", 0.6622, 0.6188, 0.681], ["O", 0.0287, 0.7293, 0.5471], ["O", 0.4235, 0.2534, 0.5629], ["O", 0.2499, 0.653, 0.7778], ["O", 0.0254, 0.5977, 0.7861], ["O", 0.946, 0.5023, 0.5029], ["Hf", 0.2922, 0.7768, 0.7227], ["O", 0.3448, 0.5529, 0.9492], ["O", 0.4873, 0.7902, 0.9551], ["O", 0.8298, 0.3897, 0.772], ["O", 0.4385, 0.9988, 0.5922], ["O", 0.3073, 0.7756, 0.4954], ["O", 0.0652, 0.2802, 0.8514], ["O", 0.6205, 0.1412, 0.4764], ["Hf", 0.7941, 0.9856, 0.7888], ["O", 0.9319, 0.1005, 0.7611], ["Hf", 0.2062, 0.2439, 0.8089], ["Hf", 0.6959, 0.4779, 0.7304], ["Hf", 0.6261, 0.786, 0.7218], ["O", 0.4157, 0.1802, 0.7776], ["O", 0.7802, 0.3092, 0.4986], ["Hf", 0.2214, 0.2857, 0.5621], ["O", 0.6258, 0.6255, 0.4625], ["O", 0.6332, 0.123, 0.9901], ["O", 0.9634, 0.9649, 0.5019], ["O", 0.569, 0.311, 0.8676], ["O", 0.1153, 0.5483, 0.6218], ["O", 0.9866, 0.7875, 0.9405], ["O", 0.4892, 0.4611, 0.4992], ["Hf", 0.8943, 0.8421, 0.5449], ["Hf", 0.7152, 0.2595, 0.6455], ["O", 0.2254, 0.8692, 0.5797], ["Hf", 0.3816, 0.8588, 0.5483], ["Hf", 0.9546, 0.444, 0.8284], ["O", 0.4682, 0.5252, 0.6218], ["O", 0.1781, 0.1883, 0.7434], ["O", 0.7449, 0.4602, 0.9487], ["O", 0.3366, 0.2804, 0.8568]]}, "definitions": "The barrier for holes is the channel's valence edge less the insulator's, and that for electrons is the insulator's conduction edge less the channel's. By our own rule, the glass's valence edge passes over one filled level for every 20 anions, which in oxides usually puts it 0.2 to 0.7 eV under the highest, and with nitrogen can put it further. Its conduction edge passes over up to as many empty levels that are spread over fewer than ten atoms.", "run_times": ["r²SCAN and HSE06 on the channel's crystal in our DFT code (8 atoms): 26 s on 16 vCPUs (Intel Xeon).", "melt, quench and vibrations of the glass with PET-MAD, 6 runs (99 atoms): 858 to 1,550 s each on 4 vCPUs (AMD EPYC, Intel Xeon).", "r²SCAN relaxation of the glass in our DFT code, 6 runs (99 atoms): 121 to 575 s each on 16 vCPUs (AMD EPYC, Intel Xeon).", "levels of the glass in our DFT code, once with HSE06 and twice with dielectric-dependent PBE0, 6 runs (99 atoms): 457 to 883 s each on 16 vCPUs (AMD EPYC, Intel Xeon).", "melt and quench of the insulator on the channel with PET-MAD, 10 runs (215 atoms): 598 to 1,640 s each on 16 vCPUs (AMD EPYC, Intel Xeon).", "r²SCAN dynamics of the stack in our DFT code, 390 runs (215 atoms): 510 to 4,193 s each on 16 vCPUs (AMD EPYC, Intel Xeon).", "r²SCAN relaxation of the stack in our DFT code, 20 runs (215 atoms): 111 to 250 s each on 16 vCPUs (AMD EPYC, Intel Xeon)."]}